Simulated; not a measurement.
{"formula": "BaIn2Te2Se2", "space_group": "Cccm", "property": "Bader charges", "method": {"name": "r²SCAN+rVV10, with Bader's analysis of the density", "program": "our DFT code", "known_error": "In our tests on over 100 crystals, our DFT code's and VASP's mean charges of an element differed by 0.01 e in the median, and by about 0.3 e at most, in perchlorates, where our DFT code's match a calculation with all the electrons."}, "notes": ["A Bader charge is not an oxidation state: in a salt it's usually smaller, and in an alloy it also counts how the atoms share the space.", "Our own script averages the atoms' charges, and gives any maximum of the density on a bond between two like atoms of a non-metal or metalloid to those atoms.", "The values leave out spin–orbit coupling.", "The remaining notes are on the crystal's structure and ground state.", "The gap in r²SCAN+rVV10 is typically 20 to 30% too narrow, by our tests.", "With spin–orbit coupling a gap in r²SCAN+rVV10 is usually too narrow, so it needn't be nearer the real one than the gap without."], "structure": {"cell": {"a": 7.017, "b": 11.779, "c": 11.765}, "sites": [["Ba", "4a", 0, 0, 0.25], ["In", "8l", 0.009, 0.2682, 0], ["Te", "8k", 0.25, 0.25, 0.3194], ["Se", "8l", 0.2217, 0.081, 0]], "relaxed_in": "r²SCAN+rVV10", "starting_structure": "a calculated one, made by putting other elements into a structure from the Materials Project or the Crystallography Open Database and relaxing it with the learned potential PET-OMat"}, "values": {"mean_charges_e": {"Ba": 1.47, "In": 0.98, "Te": -0.77, "Se": -0.95}, "mean_basin_volumes_Å3": {"Ba": 28.6, "In": 21.4, "Te": 44.5, "Se": 38.1}}, "ground_state": {"method": "r²SCAN+rVV10", "program": "our DFT code", "energy_above_hull_meV_per_atom": 17, "magnetic_order": "none"}, "notes_on_the_results": {"notes": ["The basins leave out 3% of the cell, where the density is under 0.001 electrons per bohr³."]}, "run_times": {"this_property": ["Our DFT code, r²SCAN+rVV10 single point with Bader charges (14 atoms, 96 k-points): 17 s on 16 vCPUs (AMD EPYC)."]}}